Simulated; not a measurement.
{"formula": "Pd5Au2Sn", "space_group": "I4/mmm", "property": "relaxed structure and formation energy", "method": {"name": "r²SCAN", "program": "dft", "known_error": "On alloys and other crystals with few anions or none in our tests, it missed measured formation enthalpies by 0.05 eV per atom and volumes by 1.5% on average. Its competing phases and elements may have used any of our builds. Put on one zero, their energies agreed within 0.13 meV per atom in nine of ten, but about one magnetic run in fifty ended in another state."}, "notes": ["A learned potential took the relaxation's first steps, and DFT finished it. No distortion of lower symmetry was looked for, except any that an order of spins or orbitals brings, so the crystal may be unstable against one.", "The values with spin–orbit coupling rest on a further run, with no atom moved. All the others leave it out.", "The hull is built from a list of measured and predicted phases of these elements, in the same method. Most of those were relaxed by a learned potential and then loosely by DFT, which in a few left the potential's cell as it was.", "In our tests the cohesive energies of 22 transition metals missed by 0.4 eV per atom on average, and a compound carries its elements' errors in proportion.", "The states at the Fermi level are averaged over about 0.1 eV.", "A label such as Pd1 counts that element's sites, in the structure's order.", "The formation energy is relative to fcc Pd (ferromagnetic in r²SCAN, unlike the real metal; the moments lower that metal by about 10 meV per Pd atom), fcc Au and grey Sn.", "Our list of phases has no other structure of this formula, so none was compared.", "r²SCAN puts grey tin, the reference for Sn, about 0.1 eV per atom too far below white tin, the metal (against the real difference in Mehl et al., arXiv:2010.07168). So a metal's formation energy can be about 0.1 eV too high for each Sn atom, as our fit to measured intermetallics also finds, with a wide scatter. That changes its energy above the hull only where elemental Sn is a competing phase."], "values": {"formation_energy_eV_per_atom": -0.322, "energy_above_hull_meV_per_atom": 0, "cohesive_energy_eV_per_atom": 4.15, "band_gap_eV": 0.0, "states_at_fermi_level_per_eV_per_atom": 0.17, "unenhanced_sommerfeld_coefficient_mJ_per_K2_per_mol_of_atoms": 0.41, "density_g_per_cm3": 13.48, "volume_Å3_per_atom": 16.08, "magnetic_order": "none", "formation_energy_with_spin_orbit_eV_per_atom": -0.322, "band_gap_with_spin_orbit_eV": 0.0, "states_at_fermi_level_with_spin_orbit_per_eV_per_atom": 0.19, "dimensions_of_bonding": 3, "is_polar": false, "nearest_neighbours_Å": {"Pd–Pd": 2.77, "Pd–Sn": 2.77, "Pd–Au": 2.81}, "neighbours": {"Pd1": "8 Pd at 2.77 Å and 4 Sn at 2.92 Å [cuboctahedron]", "Pd2": "6 Pd (2 at 2.77 and 4 at 2.92 Å), 2 Sn at 2.77 Å and 4 Au (2 at 2.81 and 2 at 2.84 Å) [cuboctahedron]", "Au": "8 Pd (4 at 2.81 and 4 at 2.84 Å) and 4 Au at 2.92 Å [cuboctahedron]", "Sn": "12 Pd (8 at 2.77 and 4 at 2.92 Å) [cuboctahedron]"}, "shortest_distances_of_other_pairs_Å": {"Au–Sn": 3.8}, "lowest_mixture_of_other_formulas": [{"formula": "PdAu", "space_group": "I4_1/amd", "share_of_atoms": 0.5, "formation_energy_eV_per_atom": -0.111, "structure_is_from": "our own calculations"}, {"formula": "Pd3Sn", "space_group": "Pm-3m", "share_of_atoms": 0.5, "formation_energy_eV_per_atom": -0.5, "structure_is_from": "the Materials Project"}], "energy_above_that_mixture_meV_per_atom": -17}, "structure": {"cell": {"a": 4.124, "c": 15.127}, "sites": [["Pd", "2a", 0, 0, 0], ["Pd", "8g", 0, 0.5, 0.1221], ["Au", "4e", 0, 0, 0.2487], ["Sn", "2b", 0, 0, 0.5]], "relaxed_in": "r²SCAN", "before_relaxation": {"source": "a calculated one from the Alexandria database", "space_group": "I4/mmm", "cell": {"a": 4.174, "c": 15.201}, "sites": [["Pd", "2a", 0, 0, 0], ["Pd", "8g", 0, 0.5, 0.1221], ["Au", "4e", 0, 0, 0.2488], ["Sn", "2b", 0, 0, 0.5]]}}, "notes_on_the_results": {"notes": ["The relaxed crystal is itself among the listed phases, one from Alexandria.", "No lower state came from starting with parallel or opposed spins.", "Its electrons could fill whole bands, but these overlap the next by at least 0.74 eV."]}, "run_times": {"relaxation_and_ground_state": ["The learned potential PET-MAD, first guess at the structure, which DFT may not use (8 atoms): 17 s on 4 vCPUs (AMD EPYC).", "r²SCAN single point, 10 runs: from 5 s (8 atoms, 243 k-points, light settings) to 33 s (16 atoms, 144 k-points, spin-polarised, light settings) on 4 vCPUs, summing to 2.2 min.", "r²SCAN relaxation (8 atoms, 400 k-points, 8 steps): 30 s on 4 vCPUs (Intel Xeon Platinum 8259CL).", "r²SCAN single point with band energies, 4 runs (8 atoms, 400 k-points): from 6 s (bands at 20 k-points) to 35 s (bands at 546 k-points) on 4 vCPUs, summing to 80 s.", "r²SCAN single point with density of states (8 atoms, 147 k-points, 1,176-point k-mesh for the density of states): 7 s on 4 vCPUs (AMD EPYC).", "r²SCAN+SOC single point with density of states (8 atoms, 147 k-points, 1,176-point k-mesh for the density of states): 24 s on 4 vCPUs (AMD EPYC).", "Together these used 20 vCPU-minutes."]}}